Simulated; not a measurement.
{"formula": "Ca8Bi5I", "space_group": "I-4", "property": "electric field gradients and quadrupole couplings", "method": {"name": "r²SCAN+rVV10", "program": "dft", "known_error": "In our tests on 74 crystals, 83 quadrupole couplings of various elements lay typically 10% from the measured ones, and within 25% four times in five, though small ones can be far off."}, "notes": ["The gradients are for atoms at rest. Vzz is the tensor's principal value of largest size. A coupling is the size of eQVzz/h, for the isotope's tabulated quadrupole moment Q (Stone, IAEA, INDC(NDS)-0833, 2021, and for Bi arXiv:2503.19488). A site's number counts its element's sites in the structure's order. The gradients are calculated with harder PAW data than usual, which can change the gradients at elements other than Bi by about a tenth.", "Spin–orbit coupling is left out, which can move the gradients at and beside Bi and I. In our tests it moved some heavy elements' by next to nothing, and Bi's in Bi₂Se₃ by over half.", "The remaining notes are on the crystal's structure and ground state.", "The ground state's two gaps alone don't show whether spin–orbit coupling has inverted the bands.", "Without spin–orbit coupling, the gap in r²SCAN+rVV10 of a compound of Pb, Bi or Po can be far wider than the real one, as it is in PbTe and Bi₂Te₃.", "With spin–orbit coupling a gap in r²SCAN+rVV10 is usually too narrow, unless the bands are inverted, so it needn't be nearer the real one than the gap without."], "values": {"sites": {"Ca1": {"Vzz_1e21_V_per_m2": 2.34, "asymmetry": 0.38, "isotope": "43Ca", "quadrupole_coupling_size_MHz": 2.3, "highest_NQR_line_MHz": 0.487}, "Ca2": {"Vzz_1e21_V_per_m2": 1.68, "asymmetry": 0.24, "isotope": "43Ca", "quadrupole_coupling_size_MHz": 1.66, "highest_NQR_line_MHz": 0.353}, "Bi1": {"Vzz_1e21_V_per_m2": 12.3, "asymmetry": 0.0, "Vzz_axis": "along c", "isotope": "209Bi", "quadrupole_coupling_size_MHz": 125, "highest_NQR_line_MHz": 20.8}, "Bi2": {"Vzz_1e21_V_per_m2": 13.4, "asymmetry": 0.74, "Vzz_axis": "at 87° to its shortest bond (to Ca)", "isotope": "209Bi", "quadrupole_coupling_size_MHz": 137, "highest_NQR_line_MHz": 21.8}, "I": {"Vzz_1e21_V_per_m2": -0.053, "asymmetry": 0.0, "isotope": "127I", "quadrupole_coupling_size_MHz": 0.887, "highest_NQR_line_MHz": 0.266}}}, "structure": {"cell": {"a": 9.622, "c": 9.635}, "sites": [["Ca", "8g", 0.0745, 0.1658, 0.2993], ["Ca", "8g", 0.0769, 0.3163, 0.9314], ["Bi", "2a", 0, 0, 0], ["Bi", "8g", 0.132, 0.2495, 0.6159], ["I", "2c", 0, 0.5, 0.25]], "relaxed_in": "r²SCAN+rVV10", "starting_structure": "a calculated one from the Alexandria database"}, "ground_state": {"method": "r²SCAN+rVV10", "program": "dft", "energy_above_hull_meV_per_atom": 0, "magnetic_order": "none"}, "notes_on_the_results": {"notes": ["By Löwdin's projections, Bi1's p orbital along the axis of Vzz holds 1.39 electrons, and the two across it 1.42 each on average; Bi2's p orbital along the axis of Vzz holds 1.41 electrons, and the two across it 1.43 each on average. These counts move charge from anions to cations, so they compare only between sites with like neighbours, and to about 0.03 electron. In our tests an imbalance of under 0.2 electron followed the gradient poorly."]}, "run_times": {"this_property": ["r²SCAN+rVV10 single point with electric field gradients (14 atoms, 96 k-points, 800 eV cutoff): 1.7 min on 4 vCPUs (Intel Xeon).", "r²SCAN+rVV10 single point (14 atoms, 96 k-points): 77 s on 4 vCPUs (Intel Xeon).", "Together these used 12 vCPU-minutes."]}}